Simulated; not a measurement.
{"material": "amorphous SiO₂/largely crystalline HfO₂ with an oxide layer of Sr, at 10.9×10¹⁴ cations/cm²", "family": "thinner and thicker dipole layers between amorphous silica and largely crystalline hafnia", "design": {"dopant": "Sr", "codopant": null, "share": 50, "cations": 12}, "added_cations_1e14_per_cm2": {"Sr": 10.88}, "method": "Learned potentials made this structure. NEP89 quenched the two films, and PET-MAD relaxed them, and then, with every mass set to 25 u, melted the middle of the stack at 5000 K, held it at 3200 K for 4.5 ps, cooled it to 1400 K in 9 ps and then to 100 K, and relaxed it. r²SCAN at 500 eV (PAW, Γ point, dipole correction) then relaxed it for up to 12 steps, towards 0.12 eV/Å. Atoms tagged 0 stayed where the potentials put them, and those tagged 2 moved as one body. The undoped stacks' and crystalline oxides' values were calculated beforehand in the DFT code, with the same PAW files. A threshold shift is the vacuum step of a blank, which is the same stack with a layer of HfO₂, less this stack's. The blank's layer has as many cations as this one. What HSE06 adds to the blank is taken from a blank with eight. No cell was tested for whether bonds still join the silica to the hafnia.", "check_against_measurements": "At this dose the method failed its check. With La, Al and Y, mean shifts from the blank were 0.37 V off, where predicting no shift gives 0.29, though the three came out in the measured order. From the stack with no layer, which wasn't the check's zero, they were 0.20 V off. The measured values were interpolated or scaled from other doses, and the other elements and quantities are unchecked at this one. Measured with Sr alone, in other stacks: the most negative of five caps of unknown dose (Kirsch et al., Applied Physics Letters, 2008), whose shifts were 0.25 to 0.6 V in size (Sivasubramani et al., VLSI Symposium 2007).", "limits": "There is no silicon channel, gate metal or fixed charge, and the layer was put at the interface by hand. The potentials have no explicit long-range electrostatics. PET-MAD's energies favour large dipoles more than r²SCAN's do, so it probably exaggerates differences between layers. The slab's free faces can set its gap. The melt's height is fixed by an assumed volume for each oxide, which the added thickness mostly repeats.", "note": "This is one small glass. Its step scatters from glass to glass by 0.6 to 1.2 V, depending on the layer, so only the mean of many is a prediction. A state's shares are as the DFT code divides it among the atoms, and another division would give other shares.", "zero_of_the_shifts": "The blank only adds HfO₂ to HfO₂, which should shift nothing, yet its vacuum step lies 0.41 ± 0.05 V from that of the stack with no layer, for an unknown cause. So the zero of these shifts is unsure by about that much, and those from the blank were mostly more negative than the measured ones.", "threshold_shift_of_all_cells_V": {"mean": -1.608, "standard_error": 0.092, "cells": 128, "mean_from_the_stack_with_no_layer": -1.198}, "r2SCAN": {"vacuum_step_hafnia_less_silica_eV": -0.56, "slab_gap_eV": 3.725, "highest_filled_state_shares": {"O": 0.95, "Si": 0.0, "Hf": 0.04, "Sr": 0.01}, "lowest_empty_state_shares": {"O": 0.58, "Si": 0.07, "Hf": 0.06, "Sr": 0.28}, "threshold_shift_V": -1.511, "largest_force_left_eV_per_angstrom": 0.12, "dopants": {"Sr": {"effective_coordination_number": 5.22, "oxygen_bond_angstrom": 2.517, "share_of_its_oxygens_on_Si": 0.42, "share_of_its_oxygens_on_Hf": 0.57}}, "Si_O_Si_bridges": 43, "oxygens_on_one_Si": 10, "O_O_bonds": 0}, "structure_from_the_learned_potentials": {"cell_angstrom": [10.5, 10.5, 31.0], "elements": "O O O Si O O Si Si O O O O O O Si O O Si Si O O O Si O O Si Si Si Si O O O Si Si O O O O O O O O O Si O Si O O O O O O Si Si Si O Si O Si O Si O O Si O Si Si O O O O O O O Hf Hf O O O Hf O O O Hf O Hf Hf O O O O Hf O Hf O O Hf O Hf O Hf O O Hf O Hf O O O O O O Hf O O O O Hf Hf Hf O O O O O Hf O Hf O O O Hf Hf Hf O O Hf O Hf O O O O O O O Sr O Sr O Sr Sr O O O Sr Sr O O Sr Sr O Sr Sr Sr O O Sr", "tags": "010101000100110001111001111100000010100001110011001100111000000011110011212111122111122221111111211112222122122221112211222111121211211221221121111111111111111111111111", "positions_angstrom": [[1.491, 1.993, 9.098], [2.057, 4.586, 10.255], [9.067, 2.102, 5.592], [3.323, 8.065, 15.144], [9.126, 8.83, 7.749], [4.074, 5.072, 11.784], [10.117, 4.784, 8.473], [3.852, 3.66, 6.761], [1.049, 8.034, 7.816], [5.099, 8.589, 10.466], [8.272, 7.332, 5.749], [5.706, 0.946, 8.319], [7.207, 2.203, 9.964], [0.331, 10.146, 9.193], [5.2, 6.271, 7.375], [8.322, 10.027, 5.554], [3.523, 3.583, 8.321], [0.996, 0.789, 10.134], [4.096, 3.418, 12.029], [1.67, 6.109, 12.493], [9.76, 8.614, 12.674], [2.605, 4.09, 5.848], [10.39, 8.672, 8.752], [2.072, 0.172, 11.107], [7.528, 7.836, 11.256], [7.11, 2.76, 11.457], [6.507, 9.139, 11.114], [9.27, 4.665, 11.484], [1.323, 4.971, 6.223], [8.034, 4.657, 5.945], [4.728, 7.453, 6.369], [4.507, 6.543, 8.823], [7.152, 0.854, 9.07], [3.943, 8.838, 6.665], [2.863, 7.264, 10.531], [4.949, 4.838, 6.671], [9.942, 4.658, 10.045], [9.481, 3.463, 7.769], [6.614, 1.457, 5.873], [8.233, 0.871, 7.851], [0.058, 4.29, 5.483], [7.264, 10.074, 10.022], [10.215, 1.185, 13.677], [3.986, 7.904, 9.497], [1.112, 4.947, 7.851], [1.286, 8.006, 6.204], [10.233, 1.49, 10.941], [3.545, 2.618, 10.733], [4.82, 10.1, 6.238], [6.773, 6.34, 7.636], [9.964, 3.617, 12.528], [10.009, 7.836, 10.11], [9.26, 3.594, 6.152], [5.319, 1.043, 6.728], [2.576, 3.177, 9.549], [3.715, 8.656, 16.61], [9.72, 1.93, 12.392], [9.29, 6.03, 7.834], [9.034, 8.709, 6.125], [0.013, 8.662, 5.475], [8.076, 6.075, 6.752], [2.578, 8.879, 5.815], [1.52, 6.485, 5.726], [8.101, 0.973, 6.228], [6.31, 9.762, 12.557], [2.6, 5.749, 11.267], [9.15, 7.725, 11.501], [4.411, 7.041, 14.505], [3.565, 8.89, 8.244], [4.25, 2.17, 6.332], [3.072, 9.438, 14.224], [5.652, 2.866, 12.118], [6.88, 5.408, 24.818], [4.3, 3.708, 17.006], [4.168, 5.645, 24.918], [6.112, 2.901, 16.612], [5.76, 1.323, 15.501], [9.568, 6.277, 19.785], [6.355, 4.538, 15.184], [4.284, 1.743, 24.958], [8.192, 0.294, 24.96], [0.926, 0.255, 21.388], [5.278, 8.308, 19.302], [0.612, 5.304, 20.741], [9.167, 9.222, 20.095], [6.949, 7.336, 24.132], [1.386, 3.601, 23.349], [5.246, 7.358, 25.351], [10.466, 3.526, 24.937], [7.143, 7.146, 20.831], [4.618, 5.634, 19.259], [4.197, 4.95, 21.057], [8.001, 1.955, 19.834], [8.794, 0.966, 17.796], [8.299, 1.362, 22.565], [10.192, 3.51, 20.751], [9.542, 9.116, 24.753], [2.318, 4.503, 21.761], [9.684, 1.589, 20.993], [8.184, 2.602, 16.838], [9.0, 7.74, 21.287], [8.008, 8.094, 25.525], [8.295, 6.218, 22.987], [9.158, 5.145, 24.512], [5.675, 1.992, 23.525], [4.634, 8.87, 21.176], [2.698, 2.152, 23.876], [4.878, 5.432, 23.103], [10.174, 0.809, 16.418], [2.314, 5.058, 24.355], [2.963, 0.034, 25.117], [8.467, 9.049, 23.043], [6.37, 3.914, 23.37], [4.093, 3.067, 20.058], [3.346, 9.594, 22.804], [10.366, 1.237, 19.12], [10.241, 6.805, 24.998], [4.157, 8.972, 24.587], [6.358, 6.586, 19.114], [2.787, 3.365, 18.202], [4.615, 3.693, 25.432], [5.476, 0.053, 25.078], [8.003, 3.332, 24.416], [1.796, 5.008, 19.154], [0.632, 7.164, 21.662], [5.937, 2.026, 20.246], [6.155, 3.877, 21.391], [9.369, 1.837, 24.295], [1.641, 3.618, 16.585], [0.19, 0.388, 24.905], [3.821, 7.033, 21.33], [7.483, 5.907, 16.15], [6.812, 0.152, 23.452], [1.587, 0.046, 19.468], [2.503, 1.372, 18.268], [2.861, 7.386, 24.813], [1.671, 0.256, 23.384], [7.091, 7.416, 17.452], [1.278, 6.863, 23.606], [5.782, 8.807, 23.184], [0.283, 1.964, 22.856], [0.052, 5.109, 22.953], [0.82, 8.832, 23.721], [5.832, 0.312, 21.332], [9.278, 6.166, 12.059], [5.904, 1.648, 18.306], [8.288, 9.968, 14.427], [7.68, 4.294, 11.443], [10.177, 2.97, 15.411], [8.057, 1.855, 12.41], [1.733, 8.755, 12.334], [6.205, 6.331, 13.131], [1.161, 9.144, 18.182], [6.971, 4.877, 17.977], [7.902, 7.191, 14.634], [2.947, 7.454, 18.674], [9.129, 4.13, 18.549], [7.995, 9.898, 17.007], [9.37, 5.365, 16.27], [4.599, 0.73, 13.528], [10.357, 6.531, 14.32], [3.437, 3.018, 13.407], [5.653, 9.799, 17.434], [9.483, 8.124, 17.982], [3.298, 4.822, 15.074], [1.888, 7.275, 15.283], [3.231, 9.648, 20.064], [1.878, 0.053, 16.239]]}, "structure_after_r2SCAN": {"cell_angstrom": [10.5, 10.5, 31.0], "elements": "O O O Si O O Si Si O O O O O O Si O O Si Si O O O Si O O Si Si Si Si O O O Si Si O O O O O O O O O Si O Si O O O O O O Si Si Si O Si O Si O Si O O Si O Si Si O O O O O O O Hf Hf O O O Hf O O O Hf O Hf Hf O O O O Hf O Hf O O Hf O Hf O Hf O O Hf O Hf O O O O O O Hf O O O O Hf Hf Hf O O O O O Hf O Hf O O O Hf Hf Hf O O Hf O Hf O O O O O O O Sr O Sr O Sr Sr O O O Sr Sr O O Sr Sr O Sr Sr Sr O O Sr", "tags": "010101000100110001111001111100000010100001110011001100111000000011110011212111122111122221111111211112222122122221112211222111121211211221221121111111111111111111111111", "positions_angstrom": [[1.491, 1.993, 9.098], [2.056, 4.574, 10.239], [9.067, 2.102, 5.592], [3.347, 8.086, 15.067], [9.126, 8.83, 7.749], [4.06, 5.071, 11.756], [10.117, 4.784, 8.473], [3.852, 3.66, 6.761], [1.049, 8.034, 7.816], [5.104, 8.582, 10.457], [8.272, 7.332, 5.749], [5.706, 0.946, 8.319], [7.207, 2.2, 9.958], [0.32, 10.153, 9.17], [5.2, 6.271, 7.375], [8.322, 10.027, 5.554], [3.523, 3.583, 8.321], [0.988, 0.784, 10.123], [4.1, 3.421, 12.005], [1.635, 6.098, 12.457], [9.753, 8.632, 12.649], [2.605, 4.09, 5.848], [10.39, 8.672, 8.752], [2.059, 0.155, 11.089], [7.531, 7.825, 11.223], [7.125, 2.773, 11.448], [6.518, 9.131, 11.09], [9.289, 4.676, 11.479], [1.323, 4.971, 6.223], [8.034, 4.657, 5.945], [4.728, 7.453, 6.369], [4.507, 6.543, 8.823], [7.152, 0.854, 9.07], [3.943, 8.838, 6.665], [2.855, 7.259, 10.518], [4.949, 4.838, 6.671], [9.956, 4.661, 10.039], [9.481, 3.463, 7.769], [6.614, 1.457, 5.873], [8.233, 0.871, 7.851], [0.058, 4.29, 5.483], [7.269, 10.056, 9.986], [10.25, 1.187, 13.644], [3.982, 7.903, 9.5], [1.112, 4.947, 7.851], [1.286, 8.006, 6.204], [10.222, 1.495, 10.913], [3.561, 2.604, 10.716], [4.82, 10.1, 6.238], [6.773, 6.34, 7.636], [9.988, 3.621, 12.508], [10.012, 7.829, 10.096], [9.26, 3.594, 6.152], [5.319, 1.043, 6.728], [2.578, 3.164, 9.548], [3.778, 8.593, 16.547], [9.738, 1.939, 12.372], [9.29, 6.03, 7.834], [9.034, 8.709, 6.125], [0.013, 8.662, 5.475], [8.076, 6.075, 6.752], [2.578, 8.879, 5.815], [1.52, 6.485, 5.726], [8.101, 0.973, 6.228], [6.337, 9.784, 12.517], [2.586, 5.744, 11.25], [9.15, 7.73, 11.488], [4.366, 7.016, 14.394], [3.565, 8.89, 8.244], [4.25, 2.17, 6.332], [3.163, 9.483, 14.174], [5.663, 2.892, 12.092], [6.928, 5.377, 24.74], [4.351, 3.605, 16.907], [4.216, 5.614, 24.84], [6.179, 2.848, 16.514], [5.932, 1.257, 15.38], [9.605, 6.232, 19.715], [6.383, 4.507, 15.099], [4.333, 1.712, 24.88], [8.24, 0.263, 24.882], [0.953, 0.22, 21.317], [5.312, 8.284, 19.232], [0.665, 5.279, 20.664], [9.164, 9.155, 19.99], [6.998, 7.305, 24.054], [1.434, 3.57, 23.271], [5.294, 7.327, 25.273], [10.514, 3.495, 24.859], [7.172, 7.091, 20.762], [4.651, 5.599, 19.173], [4.242, 4.929, 20.988], [8.041, 1.952, 19.759], [8.848, 0.928, 17.735], [8.339, 1.331, 22.488], [10.255, 3.48, 20.664], [9.59, 9.085, 24.675], [2.37, 4.469, 21.683], [9.731, 1.572, 20.935], [8.237, 2.58, 16.787], [9.034, 7.696, 21.211], [8.056, 8.063, 25.447], [8.343, 6.188, 22.909], [9.206, 5.114, 24.434], [5.723, 1.961, 23.447], [4.677, 8.854, 21.116], [2.747, 2.121, 23.798], [4.926, 5.402, 23.025], [10.229, 0.83, 16.361], [2.362, 5.027, 24.277], [3.011, 0.004, 25.039], [8.515, 9.018, 22.965], [6.418, 3.883, 23.292], [4.138, 3.042, 19.956], [3.394, 9.571, 22.724], [10.39, 1.17, 19.067], [10.289, 6.774, 24.92], [4.206, 8.941, 24.509], [6.376, 6.574, 19.041], [2.852, 3.341, 18.146], [4.663, 3.662, 25.354], [5.524, 0.022, 25.0], [8.051, 3.302, 24.338], [1.868, 4.994, 19.089], [0.67, 7.139, 21.582], [5.976, 1.99, 20.149], [6.182, 3.824, 21.313], [9.417, 1.806, 24.217], [1.701, 3.629, 16.527], [0.238, 0.357, 24.827], [3.878, 7.007, 21.252], [7.499, 5.876, 16.097], [6.86, 0.122, 23.374], [1.625, 0.01, 19.408], [2.517, 1.361, 18.211], [2.909, 7.355, 24.735], [1.72, 0.225, 23.306], [7.111, 7.393, 17.375], [1.326, 6.832, 23.528], [5.831, 8.776, 23.106], [0.326, 1.941, 22.776], [0.097, 5.076, 22.865], [0.868, 8.801, 23.643], [5.869, 0.279, 21.23], [9.286, 6.176, 12.04], [5.957, 1.596, 18.21], [8.269, 10.056, 14.408], [7.7, 4.302, 11.418], [10.232, 2.991, 15.386], [8.073, 1.87, 12.4], [1.737, 8.749, 12.372], [6.204, 6.296, 13.089], [1.194, 9.119, 18.112], [6.973, 4.835, 17.886], [7.884, 7.151, 14.571], [2.988, 7.441, 18.633], [9.11, 4.106, 18.529], [8.086, 9.854, 16.915], [9.393, 5.381, 16.244], [4.635, 0.747, 13.471], [10.342, 6.547, 14.302], [3.441, 3.013, 13.379], [5.733, 9.735, 17.36], [9.544, 8.05, 17.899], [3.336, 4.799, 15.049], [1.842, 7.425, 15.154], [3.265, 9.612, 19.994], [1.911, 0.038, 16.188]]}, "run_times": ["melt and quench of 2 cells with the learned potential PET-MAD, 64 runs (168 atoms): 3,206 to 5,577 s each on 4 vCPUs (AMD EPYC, Intel Xeon).", "r²SCAN relaxation, 128 runs (168 atoms): 98 to 1,326 s each on 16 vCPUs (AMD EPYC, Intel Xeon).", "HSE06 single point, 4 runs (168 atoms): 426 to 1,154 s each on 16 vCPUs (AMD EPYC, Intel Xeon)."]}